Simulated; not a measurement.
{"formula": "BaCaPd4Sn2", "space_group": "P-6m2", "property": "electric field gradients and quadrupole couplings", "method": {"name": "r²SCAN", "program": "our DFT code", "known_error": "In our tests on 74 crystals, 83 quadrupole couplings of various elements lay typically 10% from the measured ones, and within 25% four times in five, though small ones can be far off."}, "notes": ["The gradients are for atoms at rest. Vzz is the tensor's principal value of largest size. A coupling is the size of eQVzz/h, for the isotope's tabulated quadrupole moment Q (Stone, IAEA, INDC(NDS)-0833, 2021). A site's number counts its element's sites in the structure's order.", "Spin–orbit coupling is left out, which can move the gradients at and beside Sn. In our tests it moved some heavy elements' by next to nothing, and Bi's in Bi₂Se₃ by over half."], "caution": "Some of these results are doubtful; see the notes after them.", "values": {"sites": {"Ba": {"Vzz_1e21_V_per_m2": -16.2, "asymmetry": 0.0, "Vzz_axis": "along c (towards a neighbouring Pd)", "isotope": "137Ba", "quadrupole_coupling_size_MHz": 92.5, "highest_NQR_line_MHz": 46.2}, "Ca": {"Vzz_1e21_V_per_m2": -2.56, "asymmetry": 0.0, "isotope": "43Ca", "quadrupole_coupling_size_MHz": 2.53, "highest_NQR_line_MHz": 0.542}, "Pd1": {"Vzz_1e21_V_per_m2": 5.7, "asymmetry": 0.0, "isotope": "105Pd", "quadrupole_coupling_size_MHz": 91.0, "highest_NQR_line_MHz": 27.3}, "Pd2": {"Vzz_1e21_V_per_m2": 10.7, "asymmetry": 0.0, "isotope": "105Pd", "quadrupole_coupling_size_MHz": 170, "highest_NQR_line_MHz": 51.1}, "Sn": {"Vzz_1e21_V_per_m2": 17.0, "asymmetry": 0.0}}}, "structure": {"cell": {"a": 4.604, "c": 10.27}, "sites": [["Ba", "1a", 0, 0, 0], ["Ca", "1d", "1/3", "2/3", 0.5], ["Pd", "2g", 0, 0, 0.3243], ["Pd", "2h", "1/3", "2/3", 0.2191], ["Sn", "2i", "2/3", "1/3", 0.2727]], "relaxed_in": "r²SCAN", "starting_structure": "a calculated one from the Open Quantum Materials Database"}, "ground_state": {"method": "r²SCAN", "program": "our DFT code", "energy_above_hull_meV_per_atom": 34, "magnetic_order": "none"}, "notes_on_the_results": {"notes": ["The gradient at Pd1 and Pd2 is what is left of large parts that cancel. In our repeats of gradients over 0.3 × 10²¹ V/m² that passed our other checks, our DFT code's and VASP's sizes differed by over a quarter at 3 of 36 sites of Pd and 12 of 55 of Pt.", "At Ca, Pd1, Pd2 and Sn, a coarser mesh of k-points may change the gradient by up to a quarter, or by 0.04 × 10²¹ V/m² where it is small."]}, "run_times": {"this_property": ["Our DFT code, r²SCAN single point with electric field gradients (8 atoms, 2,592 k-points): 23 s on 16 vCPUs (AMD EPYC).", "Our DFT code, r²SCAN single point with electric field gradients (8 atoms, 1,372 k-points): 46 s on 4 vCPUs (AMD EPYC).", "Together these used 9.2 vCPU-minutes."]}}